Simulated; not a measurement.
{"step": "CCCC* → CCC* + C*", "face": "IrSi(011)", "about": "Part of a survey of atoms and small clusters of C, B, Si and P, some with N or O, which a precursor or co-reactant might leave in the thermal atomic layer deposition of IrSi on itself. The slab was cut from the crystal at rev-vdW-DF2's lattice (a = 5.556, b = 3.295, c = 6.265 Å), and is 7.4 Å thick, with its lowest 50% of atoms held and Si outermost. In rev-vdW-DF2 it had the lowest surface energy, by only 1 to 3%, of 38 endings of 9 low-index faces that aren't polar, each in its smallest cell, at chemical potentials midway between those of the film's equilibria with its two neighbouring solids. In rev-vdW-DF2's tests of this slab with Cl, CO and an adatom, a finer k-mesh than the energies' moved an energy of adsorption by up to 0.03 eV (1.6%), and more held layers by 0.07 eV (4.1%), where the percentages are of those energies' mean size.", "method": "Plane-wave PAW DFT in our DFT code. rev-vdW-DF2 made the structures and vibrations, from starts that learned potentials proposed, and r²SCAN+rVV10, optB88-vdW and RPBE are single points on those structures. optB88-vdW is close kin to rev-vdW-DF2, so their agreement shows little, and RPBE has no dispersion, so it binds large fragments too weakly. A star marks what is adsorbed. Each fragment is alone in its cell on a clean face, where a film that grows is crowded and rough. Energies are electronic, with no zero-point energy unless they say so. The slab is Ir48Si48, with its lowest 48 atoms held, in a cell of 1.57 nm² by 22.5 Å, with a dipole correction. Its k-mesh is 2×2 shifted for structures and 2×2 shifted for energies, which are extrapolated from a Gaussian smearing of 0.2 eV. Each energy had a search for lower electronic states. rev-vdW-DF2's also tested for a magnet, and the other methods have spin only where it found one. Wavenumbers are with the slab held still, so by the reduced mass the stretch of a bond to one of its atoms is too low, by up to about half where that atom is much the lighter. Reactants and products are each at their lowest found, and apart, from runs that aren't among those timed here. Atoms count as bonded within 1.22 times the sum of their covalent radii plus 0.1 Å, and hollows of different stacking aren't told apart.", "search": "The learned potential PET-MAD began 18 scans and 40 guesses with the bonds half made, and refined the lowest, which it also tried at 24 other places. Another learned potential climbed from 32 copies of the lowest tops. DFT tried 2 of the lowest paths, and a lower one may exist. Moves between sites and conformers are taken to be faster than the step. One calculator jumped between all these structures, which is the likely cause of any warning on its trajectory's energy.", "known_errors": ["Against 15 barriers of small molecules on Ru, Rh, Ir and NiAl, derived from measurements (three are those of functionals that match molecular beams, one of them RPBE), the mean absolute error was 0.41 eV (46% of the mean size) in rev-vdW-DF2, 0.50 (55%) in r²SCAN+rVV10, 0.35 (39%) in optB88-vdW and 0.16 (18%) in RPBE. On average rev-vdW-DF2 put the 7 from the gas 0.56 eV (77%) too low, the 5 splittings on the surface 0.29 eV (31%) too low and the 3 recombinations 0.28 eV (22%) too high. In rev-vdW-DF2, 29 differences between them of over 0.2 eV (0.87 on average) were 58% off, and 86% had the right sign. So rev-vdW-DF2 missed our pass mark (0.2 eV and 25%, with differences under 50% off and 85% right in sign). RPBE met it. Trends between faces are barely tested. No measured case had a halogen, a precursor or a large ligand, or was on Mo or a silicide.", "No measured case had B, Si, P, a bare cluster or a C–C scission, and the error in an energy of formation grows with each atom.", "A random 162 steps were searched again on PET-MAD alone, about three times as hard and from another seed. In rev-vdW-DF2 its top was over 0.1 eV lower (about 14% of a typical barrier) in 24, and that much higher in 11. Only 10 of the lower ones were converged saddles that lead to the products, and those were at most 0.5 eV lower.", "As a test of the program alone, VASP made r²SCAN+rVV10 single points on the same structures for 1099 steps of smaller fragments without spin. Its barriers differed from our DFT code's by a mean 0.004 eV (0.6% of their mean size), and by at most 0.03."], "outcome": "The top is a saddle that was converged on DFT's forces, with a negative curvature along its mode. DFT relaxations from its two sides gave the structures before and after it. Those could stop at 0.05 eV/Å, so either may be a shelf and no true minimum.", "top_above_the_reactants_eV": {"rev-vdW-DF2": 1.71, "r²SCAN+rVV10": 1.9, "optB88-vdW": 1.83, "RPBE": 1.85, "range": "0.19 eV, 10% of their mean size (0.19 eV without RPBE)"}, "reaction_energy_eV": {"rev-vdW-DF2": 0.95, "r²SCAN+rVV10": 0.91, "optB88-vdW": 1.21, "RPBE": 1.1, "range": "0.30 eV, 29% of their mean size (0.30 eV without RPBE)", "signs": "agree"}, "rates": {"about": "By transition-state theory, at kT/h over the highest in free energy of the top and the two sides, with no tunnelling, diffusion or count of equivalent paths. Where two fragments meet, a constant is per site, and is to be multiplied by both coverages. The adsorbate's atoms vibrate harmonically on a rigid slab, with imaginary modes and those under 50 cm⁻¹ raised to that, which understates the entropy of what is loosely bound.", "°C": [200, 300, 400], "forward": {"rev-vdW-DF2_zero_point_change_to_the_top_eV": -0.07, "rev-vdW-DF2_prefactor_over_the_top_at_300_°C_per_s": "2.0e+12", "log10_rate_constant_per_s": {"rev-vdW-DF2": [-5.1, -2.0, 0.1], "r²SCAN+rVV10": [-7.2, -3.8, -1.4], "optB88-vdW": [-6.4, -3.1, -0.8], "RPBE": [-6.6, -3.3, -1.0], "range": [2.1, 1.8, 1.5], "range_without_RPBE": [2.1, 1.8, 1.5]}}, "backward": {"rev-vdW-DF2_zero_point_change_to_the_top_eV": -0.04, "rev-vdW-DF2_prefactor_over_the_top_at_300_°C_per_s": "1.5e+13", "log10_rate_constant_per_s": {"rev-vdW-DF2": [5.5, 6.9, 7.9], "r²SCAN+rVV10": [3.0, 4.8, 6.1], "optB88-vdW": [6.9, 8.1, 8.9], "RPBE": [5.6, 7.0, 7.9], "range": [3.9, 3.3, 2.8], "range_without_RPBE": [3.9, 3.3, 2.8]}}}, "in_rev-vdW-DF2": {"apart": {"CCCC*": "C to 1 Si; C to 1 Ir and 1 Si", "C*": "C to 2 Ir and 2 Si", "CCC*": "C to 2 Ir and 1 Si; C to 1 Ir; C to 1 Ir and 1 Si"}, "along_the_path": {"before": {"eV_against_the_top_on_the_structures_mesh": -1.5, "parting_C3–C4_Å": 1.39, "bonded": "C to 1 Ir and 1 Si; C to 1 Si; C to 2 Ir and 1 Si"}, "top": {"eV_against_the_top_on_the_structures_mesh": 0.0, "parting_C3–C4_Å": 2.37, "bonded": "C to 1 Ir and 1 Si (×2); C to 1 Ir; C to 2 Ir"}, "after": {"eV_against_the_top_on_the_structures_mesh": -0.09, "parting_C3–C4_Å": 3.04, "bonded": "C to 1 Ir and 1 Si (×2); C to 1 Ir; C to 2 Ir"}}, "at_the_top": {"bonds_to_the_slab_Å": {"C1–Si(s)": [1.86], "C1–Ir(s)": [2.23], "C2–Ir(s)": [2.46], "C3–Si(s)": [1.85], "C3–Ir(s)": [2.24], "C4–Ir(s)": [1.9, 1.95]}, "own_bonds_Å": {"C1–C2": 1.32, "C2–C3": 1.32}, "bader_charge_e": -1.99, "bader_charges_e": {"C1": -0.71, "C2": -0.21, "C3": -0.73, "C4": -0.34}, "work_function_eV": {"clean": 4.95, "with_it": 5.08}, "d_band_centre_of_the_bonded_atoms_when_clean_eV": -2.11, "largest_move_of_a_slab_atom_Å": 0.36, "wavenumbers_cm-1": "219i 211 240 310 323 407 425 496 518 636 1259 1697", "structure_Å": "C1 0.00 0.00 1.06; C2 -0.69 1.10 1.29; C3 -1.24 2.30 1.19; C4 0.66 3.67 0.82; Ir(s) 0.57 0.50 -1.03; Si(s) 0.31 -1.65 0.26; Ir(s) -2.03 1.48 -0.74; Si(s) -1.92 3.77 0.29; Ir(s) 0.17 4.94 -0.51; Ir(s) 2.12 3.05 -0.32"}}, "run_times": ["a search for a fragment's poses with the learned potential PET-MAD (100 atoms): 403 s on 16 vCPUs (AMD EPYC).", "a search for a step's saddles with the learned potential PET-MAD (100 atoms): 671 s on 16 vCPUs (AMD EPYC).", "rev-vdW-DF2 search for a saddle and its ends in our DFT code, with the learned potential PET-MAD choosing the steps (100 atoms): 2,352 s on 16 vCPUs (Intel Xeon).", "rev-vdW-DF2 relaxation of a slab in our DFT code (96 atoms): 55 s on 16 vCPUs (AMD EPYC).", "rev-vdW-DF2 single point on a slab in our DFT code, with a search for lower electronic states, 3 runs (96 to 100 atoms): 24 to 523 s each on 16 vCPUs (AMD EPYC, Intel Xeon).", "r²SCAN+rVV10 single point on a slab in our DFT code, with a search for lower electronic states, 2 runs (96 to 100 atoms): 111 to 126 s each on 16 vCPUs (AMD EPYC).", "optB88-vdW single point on a slab in our DFT code, with a search for lower electronic states, 2 runs (96 to 100 atoms): 24 to 199 s each on 16 vCPUs (AMD EPYC, Intel Xeon).", "RPBE single point on a slab in our DFT code, with a search for lower electronic states, 2 runs (96 to 100 atoms): 22 to 154 s each on 16 vCPUs (AMD EPYC, Intel Xeon).", "searches for saddles and their ends with a learned potential, and not DFT (100 atoms): 8 s on one shared H100.", "rev-vdW-DF2 force constants of an adsorbate by finite differences in our DFT code (100 atoms): 423 s on 16 vCPUs (AMD EPYC)."]}